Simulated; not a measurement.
{"formula": "Ba6MgAu2", "space_group": "Immm", "property": "orbital make-up of the electronic states", "method": {"name": "r²SCAN, with Löwdin's projections of the states", "program": "our DFT code", "known_error": "In our tests on 61 crystals, our DFT code and VASP agreed within 0.05 eV on a centre and 1 point on a share nine times in ten, but another choice of orbitals often changes a share by 10 to 60% of itself, and typically moves a centre by 0.1 eV, or by 0.3 for an early metal's d and 0.7 for a metal's p."}, "notes": ["Our DFT code projects the states on free atoms' orbitals, made orthogonal by Löwdin's method, and our own script averages over energy, so counts and shares are approximate.", "A shell's centre is the mean energy of the middle 80% of its filled states, over all its element's atoms, and its marks are the means around their 10% and 90% points. Its count includes its share of the bonds, so a formally empty shell has one too.", "Energies are from the Fermi level, and states are counted down to −12 eV, or −17 for Ba 5p. A shell may have gaps between its marks, so its centre is a mean and needn't be a level. Weight in a distant band can pull a mark far out, and the centre too.", "Densities of states are of both spins, and are converged to about 5%, except beside narrow peaks and in dips. Those at the Fermi level are averaged over about 0.1 eV, so beside a steep edge they take in its tail.", "The rest of the states lies in shells that aren't named, such as most elements' outer s, or in no orbital, as between the atoms. Most metals' empty p shells aren't projected on, so their neighbours' counts and shares take in part of that weight.", "The empty d shell of Ba is projected on for the shares, and not for the counts.", "The d shell of Ba is wide enough to take in part of the neighbours' states, so its weight at the Fermi level can be too high.", "These states are calculated without spin–orbit coupling, which would split Au 5d and Ba 5p.", "The remaining notes are on the crystal's structure and ground state.", "r²SCAN can give a metal moments that are too large, or that the real one lacks, and can choose the wrong order."], "values": {"filled_shells": {"Ba 5p": {"electrons_per_atom": 6.0, "centre_eV": -14.51, "lower_mark_eV": -14.8, "upper_mark_eV": -14.3}, "Au 5d": {"electrons_per_atom": 9.8, "centre_eV": -4.59, "lower_mark_eV": -4.9, "upper_mark_eV": -4.4}}, "states_at_the_fermi_level_per_eV_per_atom": 0.72, "mean_states_per_eV_per_atom_in_ranges_from_the_fermi_level": {"−1.5 to 0 eV": 0.72, "−0.3 to 0 eV": 0.95, "0 to 0.3 eV": 1.0, "0 to 1.5 eV": 1.3}, "shares_at_the_fermi_level_percent": {"Ba 5d": 74, "Au 5d": 1, "the rest": 25}, "states_at_the_fermi_level_per_eV_per_atom_of_its_element": {"Ba 5d": 0.8, "Au 5d": 0.029}}, "structure": {"cell": {"a": 11.013, "b": 11.697, "c": 12.312}, "sites": [["Ba", "8l", 0, 0.1888, 0.2385], ["Ba", "8m", 0.3179, 0, 0.3372], ["Ba", "8n", 0.2886, 0.1735, 0], ["Mg", "2a", 0, 0, 0], ["Mg", "2c", 0.5, 0.5, 0], ["Au", "4g", 0, 0.3203, 0], ["Au", "4j", 0.5, 0, 0.1239]], "relaxed_in": "r²SCAN", "starting_structure": "a calculated one from the Alexandria database"}, "ground_state": {"method": "r²SCAN", "program": "our DFT code", "energy_above_hull_meV_per_atom": 22, "magnetic_order": "ferromagnetic"}, "notes_on_the_results": {"notes": ["Within 1.5 eV of the Fermi level the density of states, per eV and atom and averaged over about 0.1 eV, is highest (1.83) at +1.35 eV. Within 1.5 eV of the Fermi level it is lowest (0.31) at the lower end of that range."]}, "run_times": {"this_property": ["Our DFT code, r²SCAN single point with density of states, 2 runs (18 atoms, 5×5×5 k-mesh, 8×8×8 k-mesh for the density of states, spin-polarised): 29 to 46 min each on 16 vCPUs (AMD EPYC).", "Of these, the runs added for the analysis of the shells (methods run: r²SCAN) used 7.6 vCPU-hours.", "Of these, the runs added for the analysis of the Fermi level (methods run: r²SCAN) used 12 vCPU-hours.", "A calculation may also rest on runs that weren't added for it."]}}